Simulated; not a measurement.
{"formula": "V", "space_group": "Im-3m", "property": "sound speeds, the Debye temperature, and rough estimates of the thermal conductivity", "method": {"name": "Christoffel's equation for sound, starting from the crystal as relaxed in vdW-DF-cx", "program": "VASP 6.6.1", "run_in": "vdW-DF-cx", "by_quantity": ["Debye temperature, longitudinal speed of sound, transverse speed of sound: vdW-DF-cx, from the elastic constants"], "in_general": "The elastic constants, from strained cells in the ground state's own method, give the speeds and the Debye temperature. Cahill's model gives the conductivity of a glass, and Slack's formula a rough one for the crystal, with no scattering calculated and the anharmonicity guessed from Poisson's ratio. In our test on 51 measured crystals, with r²SCAN's elastic constants, Slack's was typically off by a factor of 2.6, either way. The ground state's own program gives the stresses. Our own scripts fit the elastic constants to them, and apply the published formulas."}, "structure": {"cell": {"a": 2.962}, "sites": [["V", "2a", 0, 0, 0]], "relaxed_in": "vdW-DF-cx", "starting_structure": "a measured one from the Crystallography Open Database"}, "values": {"longitudinal_sound_speed_of_a_polycrystal_in_km/s": 6.01, "shear_sound_speed_of_a_polycrystal_in_km/s": 2.19, "Debye_mean_of_the_sound_speeds_in_km/s": 2.39, "highest_sound_speed_in_any_direction_in_km/s": 6.6, "lowest_sound_speed_in_any_direction_in_km/s": 1.64, "acoustic_impedance_of_a_polycrystal_in_MRayl": 39.2, "Debye_temperature_from_the_elastic_constants_in_K": 303, "least_lattice_thermal_conductivity_at_300_K_by_Cahill's_model_in_W/(m_K)": 0.9, "lattice_thermal_conductivity_at_300_K_by_Slack's_formula_in_W/(m_K)": null}, "notes_on_the_results": {"notes": ["Sound, from the elastic constants by VASP's vdW-DF-cx: in a polycrystal 6.01 km/s lengthwise and 2.19 in shear, from a bulk modulus of 194 GPa, a shear modulus of 31.3 GPa and a density of 6.51 g/cm³. Its acoustic impedance is 39.2 MRayl.", "The three waves' speeds in km/s are 6.60, 1.64 and 1.64 along a. Over all directions they range from 1.64 to 6.60.", "Debye temperature: 303 K, from a mean speed of 2.39 km/s, which is over the single crystal's directions and weights the slowest waves most.", "Cahill's model gives 0.90 W/(m K) at 300 K for the conductivity that its lattice would have as a glass, which is roughly the least that it could have.", "In vdW-DF-cx it is a metal, whose electrons carry and scatter heat, so Slack's estimate is left out."]}, "run_times": {"this_calculation": ["The learned potential PET-OMat, finite-difference Hessian to precondition DFT's relaxation, 2 runs (1 atom): 1 s each on 4 vCPUs (AMD EPYC).", "VASP, vdW-DF-cx relaxation in a fixed cell for the elastic constants, 2 runs (1 atom, 32×32×32 k-mesh, 1 step): 96 s to 2.1 min each on 16 vCPUs.", "Together these used 59 vCPU-minutes."]}}